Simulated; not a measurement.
{"formula": "KH", "space_group": "Fm-3m", "property": "relaxed structure and ground state", "method": {"name": "MS2", "program": "VASP 6.6.1", "in_general": "The crystal is relaxed with density functional theory in VASP, a plane-wave PAW code, using MS2, a meta-GGA functional, with spin. DFT starts from a learned potential's guess (PET-MAD or PET-OMat) where that lies near the starting structure, and from the starting structure too where the guess goes far. A few collinear magnetic orders are tried wherever a moment survives, and the relaxation keeps the starting symmetry unless such an order lowers it. All this is at 0 K, for perfectly ordered crystals, without zero-point energy, spin–orbit coupling, a Hubbard U or long-range dispersion forces. VASP gives the energies, forces and stresses, and our own optimiser moves the atoms and the cell, with the stress corrected for the finite cutoff. In our tests, runs on one structure settled in states up to 0.17 eV per atom apart, and volumes were up to 8% too small."}, "structure": {"cell": {"a": 5.652}, "sites": [["K", "4a", 0, 0, 0], ["H", "4b", 0.5, 0.5, 0.5]], "relaxed_in": "MS2", "starting_structure": "a measured one from the Crystallography Open Database", "before_relaxation": {"space_group": "Fm-3m", "cell": {"a": 5.7}, "sites": [["K", "4a", 0, 0, 0], ["H", "4b", 0.5, 0.5, 0.5]]}}, "values": {"volume_Å3_per_atom": 22.56, "density_g_per_cm3": 1.48, "formation_energy_eV_per_atom": -0.296, "band_gap_eV": 3.96, "least_direct_gap_eV": 3.96, "magnetic_order": "none"}, "measured": ["Measured at an unlisted temperature: a = 5.700 Å (Wyckoff, Crystal Structures, volume 1, 1963; COD 9008653). The relaxed volume is 2.5% smaller."], "notes_on_the_results": {"notes": ["Relaxed KH: space group Fm-3m, 2 atoms in the primitive cell, 22.56 Å³ per atom, 1.48 g/cm³", "Neighbours: K has 6 H at 2.83 Å [KH₆ octahedron]. H has 6 K at 2.83 Å. The shortest K–K distance is 4.00 Å.", "Formation energy: −0.296 eV per atom, from bcc K (space group Im-3m) and H₂ molecules.", "Magnetism: no moments survive from a start with parallel spins.", "Band gap (MS2): 3.96 eV, direct, at L."]}, "run_times": {"this_calculation": ["VASP, MS2 single point (2 atoms, 5×5×5 k-mesh, spin-polarised, light settings): 16 s on 4 vCPUs (AMD EPYC).", "The learned potential PET-OMat, finite-difference Hessian to precondition DFT's relaxation, 2 runs (2 atoms): 10 to 11 s each on 4 vCPUs.", "VASP, MS2 relaxation, 2 runs (2 atoms, 3 steps): 27 s (5×5×5 k-mesh) and 36 s (432 k-points) on 4 vCPUs (AMD EPYC).", "VASP, MS2 single point with band energies (2 atoms, 6×6×6 k-mesh, bands at 104 k-points): 48 s on 4 vCPUs (AMD EPYC).", "Together these used 9.9 vCPU-minutes."]}}